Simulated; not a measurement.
{"formula": "Ag2HgSnSe3S", "space_group": "Cm", "property": "point defect", "of": {"defect": "Se vacancy", "site": ["Se", "2a", 0.6487, 0, 0.2159]}, "method": {"name": "HSE06 supercell at one k-point, with the atoms held where r²SCAN+rVV10 left them after a search in PBEsol, and corrected for its size", "program": "VASP 6.6.1, with our DFT code for the band gap and the permittivities, and pydefect 0.10.1 for the correction", "known_error": "Seven anion vacancies' levels were 0.5 eV from measured ones on average."}, "notes": ["Only the nearest neighbours are listed, so longer bonds may be left out.", "The remaining notes are on the crystal's structure and ground state.", "The ground state's two gaps alone don't show whether spin–orbit coupling has inverted the bands.", "r²SCAN+rVV10 puts Cu's and Ag's filled d levels too high, so such a compound's gap is typically 0.6 to 1.1 eV too narrow, and can close."], "caution": "Some of these results are doubtful; see the notes after them.", "structure": {"cell": {"a": 8.322, "b": 8.426, "c": 7.347, "beta": 124.2}, "sites": [["Ag", "4b", 0, 0.2289, 0], ["Hg", "2a", 0.5324, 0, 0.4838], ["Sn", "2a", 1.0208, 0, 0.4839], ["Se", "2a", 0.6487, 0, 0.2159], ["Se", "4b", 0.1242, 0.2418, 0.7356], ["S", "2a", 0.146, 0, 0.2554]], "relaxed_in": "r²SCAN+rVV10", "starting_structure": "a calculated one from the Open Quantum Materials Database"}, "values": {"host_band_gap_eV": 0.6, "stable_charges": [2, 0], "further_charges_may_be_stable": true, "transition_levels": [{"charges": "+2/0", "above_valence_band_eV": 0.25, "below_conduction_band_eV": 0.36}]}, "ground_state": {"method": "r²SCAN+rVV10", "program": "our DFT code", "energy_above_hull_meV_per_atom": 24, "magnetic_order": "none"}, "notes_on_the_results": {"notes": ["Charges from +2 to 0 were calculated, in a supercell of 48 atoms whose images lie 11.2 Å apart. There, at one mean-value k-point, away from Γ, VASP relaxed eight defect structures with PBEsol, and then, with r²SCAN+rVV10, the best at each charge that the defect held. A relaxation stops, often at its first step in the second functional, once it is predicted to gain under 4 meV more in the first or 8 meV in the second, and that gain is counted. One that runs out of steps may have up to 50 meV left. The size correction (after Kumagai and Oba) uses a static permittivity taken as 12.3 to 18.3 by axis. In our DFT code's perturbation theory with r²SCAN a polar vibration is too near zero in frequency to fix the permittivity, and that vibration is taken as real and very soft. That functional gives this crystal a direct gap of only 0.14 eV, so the permittivity is a rough one, from a coarse k-mesh that avoids the points of high symmetry. Of two sites it is on the one that is lowest at a charge of +2, by 0.03 eV in PBEsol. Its other charges were started only there, and on another site its levels may differ.", "VASP then ran HSE06 on three of the defect's structures and on the perfect cell, with the atoms held. Those are the states that were stable in r²SCAN or might become so, and the hybrid hasn't tested any other charge. The valence-band top is the perfect cell's highest level, moved by r²SCAN's step from its k-point to the true top, and the gap of 0.6 eV is HSE06's by our DFT code. These values leave out spin–orbit coupling, which narrows the ground state's gap by 0.03 eV.", "As the Fermi level rises through the gap, the defect's charge goes from +2 to 0. (+2/0) lies 0.25 eV above the valence-band top and 0.36 eV below the conduction-band bottom. It takes more than one electron at once (negative U), and there the charge +1 lies at most 0.25 eV higher (as 0 with a free hole). No negative state was found to be stable in the gap.", "Counting from the valence-band top, the study from r²SCAN+rVV10's energies, in the same gap, has (+2/0) at 0.20 eV.", "At a charge of +2, one Sn atom nearby moves 1.1 Å away from the site, and then has 1 S at 2.39 Å and 2 Se at 2.51 Å. At a charge of 0, its nearest Sn (at first 2.57 Å away) moves about 0.6 Å inwards, its nearest Hg (at first 2.64 Å away) moves about 0.9 Å outwards, and its 2 nearest Ag (at first 2.66 Å away) move about 0.45 Å outwards.", "No run was made at a negative charge, since the search stops where PBEsol shows no level of the defect's own for more electrons, so such a state isn't ruled out. That near the valence-band top, and at so high a charge, (+2/0) may not lie in the gap at all, given the error of the correction for the cell's size."]}, "run_times": {"this_property": ["Our DFT code, r²SCAN single point, 2 runs (8 atoms): 13 s (45 k-points) and 33 s (180 k-points) on 4 vCPUs (AMD EPYC).", "Our DFT code, r²SCAN single point with band energies (8 atoms, 120 k-points, bands at 172 k-points): 24 s on 16 vCPUs (AMD EPYC).", "Our DFT code, r²SCAN single point with band energies (8 atoms, 120 k-points, bands at 5 k-points): 25 s on 4 vCPUs (AMD EPYC).", "Our DFT code, HSE06 single point with band energies, 2 runs (8 atoms, 75 k-points): 2.0 min (bands at 1 k-point) and 2.6 min (bands at 5 k-points) on 16 vCPUs.", "Our DFT code, HSE06 single point (8 atoms, 75 k-points): 5.1 min on 16 vCPUs (AMD EPYC 7571).", "Our DFT code, r²SCAN single point with band energies (8 atoms, 100 k-points, bands at 4 k-points): 12 s on 4 vCPUs (Intel Xeon 6975P-C).", "Our DFT code, r²SCAN DFPT permittivity and Born charges with their ground state (8 atoms, 45 k-points): 13 min on 4 vCPUs (Intel Xeon 6975P-C).", "Our DFT code, r²SCAN DFPT Γ-point phonons with their ground state (8 atoms, 45 k-points): 60 min on 4 vCPUs (Intel Xeon).", "pydefect, finite-size charge corrections, 9 runs: 1 to 3 s each on 4 vCPUs, summing to 17 s.", "Its runs, timed or not, include those on the perfect crystal, and the semilocal search for the defect's structures."]}}